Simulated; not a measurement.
{"formula": "CeIrH3", "space_group": "Cmcm", "property": "orbital make-up of the electronic states", "method": {"name": "r²SCAN, with Löwdin's projections of the states", "program": "our DFT code", "known_error": "In our tests on 61 crystals, our DFT code and VASP agreed within 0.05 eV on a centre and 1 point on a share nine times in ten, but another choice of orbitals often changes a share by 10 to 60% of itself, and typically moves a centre by 0.1 eV, or by 0.3 for an early metal's d and 0.7 for a metal's p."}, "notes": ["Our DFT code projects the states on free atoms' orbitals, made orthogonal by Löwdin's method, and our own script averages over energy, so counts and shares are approximate.", "A shell's centre is the mean energy of the middle 80% of its filled states, over all its element's atoms, and its marks are the means around their 10% and 90% points. Its count includes its share of the bonds, so a formally empty shell has one too.", "Energies are from the Fermi level, and states are counted down to −12 eV, or −17 for Ce 5d. A shell may have gaps between its marks, so its centre is a mean and needn't be a level. Weight in a distant band can pull a mark far out, and the centre too.", "Densities of states are of both spins, and are converged to about 5%, except beside narrow peaks and in dips. Those at the Fermi level are averaged over about 0.1 eV, so beside a steep edge they take in its tail.", "The rest of the states lies in shells that aren't named, such as most elements' outer s, or in no orbital, as between the atoms. Most metals' empty p shells aren't projected on, so their neighbours' counts and shares take in part of that weight.", "The d shell of Ce is wide enough to take in part of the neighbours' states, so its weight in the filled states and at the Fermi level can be too high.", "These states are calculated without spin–orbit coupling, which would split Ce 4f and Ir 5d.", "The remaining notes are on the crystal's structure and ground state.", "r²SCAN leaves the 4f electron of trivalent Ce at the Fermi level, which can make an insulator a metal. A partly filled 4f shell has several states in r²SCAN, and a calculation can end in one that is up to 0.1 eV per atom above the lowest.", "r²SCAN can give a metal moments that are too large, or that the real one lacks, and can choose the wrong order."], "values": {"filled_shells": {"Ce 5d": {"electrons_per_atom": 2.1, "centre_eV": -4.02, "lower_mark_eV": -7.3, "upper_mark_eV": -1.2}, "Ce 4f": {"electrons_per_atom": 1.2, "centre_eV": -0.6, "lower_mark_eV": -3.1, "upper_mark_eV": -0.1}, "Ir 5d": {"electrons_per_atom": 7.9, "centre_eV": -3.31, "lower_mark_eV": -6.5, "upper_mark_eV": -1.7}, "H 1s": {"electrons_per_atom": 1.1, "centre_eV": -6.1, "lower_mark_eV": -7.7, "upper_mark_eV": -2.0}}, "states_at_the_fermi_level_per_eV_per_atom": 0.21, "mean_states_per_eV_per_atom_in_ranges_from_the_fermi_level": {"−1.5 to 0 eV": 0.27, "−0.3 to 0 eV": 0.5, "0 to 0.3 eV": 0.2, "0 to 1.5 eV": 1.26}, "shares_at_the_fermi_level_percent": {"Ce 4f": 57, "Ir 5d": 18, "Ce 5d": 17, "H 1s": 4, "the rest": 3}, "states_at_the_fermi_level_per_eV_per_atom_of_its_element": {"Ce 5d": 0.18, "Ce 4f": 0.6, "Ir 5d": 0.19, "H 1s": 0.016}}, "structure": {"cell": {"a": 3.982, "b": 11.788, "c": 4.776}, "sites": [["Ce", "4c", 0, 0.126, 0.25], ["Ir", "4c", 0, 0.4213, 0.25], ["H", "4c", 0, 0.9186, 0.25], ["H", "8f", 0, 0.3186, 0.0079]], "relaxed_in": "r²SCAN", "starting_structure": "a calculated one from the Alexandria database"}, "ground_state": {"method": "r²SCAN", "program": "our DFT code", "energy_above_hull_meV_per_atom": 11, "magnetic_order": "ferromagnetic"}, "notes_on_the_results": {"notes": ["Within 1.5 eV of the Fermi level the density of states, per eV and atom and averaged over about 0.1 eV, is highest (4.12) at the upper end of that range. Within 1.5 eV of the Fermi level it is lowest (0.10) at −0.70 eV."]}, "run_times": {"this_property": ["Our DFT code, r²SCAN single point with density of states (10 atoms, 800 k-points, 4,046-point k-mesh for the density of states, spin-polarised): 68 s on 16 vCPUs (Intel Xeon)."]}}